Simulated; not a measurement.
{"material": "amorphous Hf₀.₆Zr₀.₄O₂ on 4H-SiC", "family": "amorphous insulators on GaN and silicon carbide", "design": {"channel": "4H-SiC", "host": "Hf", "guest": "Zr", "share": 0.4, "nitrogen": 0}, "what": "band alignment of amorphous Hf₀.₆Zr₀.₄O₂ on 4H-SiC(0001)", "method": "The line-up is the mean of 10 stacks in r²SCAN, and the insulator's edges are the median of 6 vibrating cells in dielectric-dependent PBE0. All were quenched with the learned potential PET-MAD. The channel's edges are HSE06's, with spin–orbit coupling. The code is our DFT code, but for the channel's lattice and spin–orbit shift and the permittivity, which are VASP's. The interfaces are abrupt, with no interlayer. A stack has a gap if r²SCAN gives it over 0.3 eV at its one k-point. The others are averaged in, and the barriers are unsound if they are the majority. The optical permittivity is from r²SCAN in VASP.", "check_against_measurements": {"summary": "Barriers for holes were compared with 18 photoemission values from three groups, mostly of simple oxides on GaN. A change of insulator within one group's values was 0.63 eV off, against 1.03 eV for predicting no change, but among the metal oxides alone it was hardly better than predicting no change. Barriers for electrons failed the same check (1.6 eV off, no better than no change), and oxynitrides, the interface's own dipole and the other properties are unchecked.", "properties": {"barrier for holes": {"bar": "missed, with an error in a change of 0.63 eV, where 0.5 was allowed and predicting no change gives 1.03", "least_change_taken_as_resolved": "0.65 eV"}}, "failed": {"barrier for electrons": "an error in a change of 1.63 eV, against a bar of 0.50 and 1.60 for predicting no change"}}, "known_limit": "Against 12 measured cases on GaN and SiC, ten of this method's conduction edges were within about 0.8 eV, as often high as low. MgO's was about 3 eV too low, and that of an oxide of Al and Ti 1.5 eV too high. So a change in the barrier for electrons between insulators was no better than predicting none.", "caveats": ["By our own rule, a cell is partly crystallised if its cations' strongest Bragg peak is over half a perfect crystal's. Glassy ones have 0.15 to 0.4 of it, and some lie between.", "The hybrid's gaps of these glasses can miss those of real films by about 2 eV either way. Silica's is 9.9 eV against a measured 8.9 (Afanas'ev and Stesmans, 2000), and MgO's barriers on GaN are 2.3 eV for holes and 0.1 for electrons, against a measured 1.2 and 2.8 (Supardan and colleagues, 2019)."], "against_photoemission": "This very pair wasn't compared. In the check's HfO₂ on 4H-SiC, the insulator's conduction edge over the channel's valence edge is 0.23 eV above one group's measured value, and the barrier for holes is 0.57 eV above one group's measured value. This design may miss by another amount.", "percent_of_stacks_with_a_gap": 100.0, "channel_gap_ev": 3.137, "values": {"electron_barrier_ev": 0.579, "hole_barrier_ev": 2.081, "insulator_gap_ev": 5.797, "density_g_cm3": 7.466, "optical_permittivity": 4.256}, "standard_errors_of_sampling": {"electron_barrier_ev": 0.134, "hole_barrier_ev": 0.084, "insulator_gap_ev": 0.108, "density_g_cm3": 0.045, "optical_permittivity": 0.032}, "partly_crystallised_but_counted_with_the_rest": {"stacks": "0 of 10", "cells_of_the_glass": "0 of 6"}, "definitions": "The barrier for holes is the channel's valence edge less the insulator's, and that for electrons is the insulator's conduction edge less the channel's. By our own rule, the glass's valence edge passes over one filled level for every 20 anions, which in oxides usually puts it 0.2 to 0.7 eV under the highest, and with nitrogen can put it further. Its conduction edge passes over up to as many empty levels that are spread over fewer than ten atoms.", "run_times": ["r²SCAN and HSE06 on the channel's crystal in our DFT code (8 atoms): 8 s on 16 vCPUs (Intel Xeon).", "melt, quench and vibrations of the glass with PET-MAD, 6 runs (99 atoms): 1,323 to 3,395 s each on 4 vCPUs (AMD EPYC, Intel Xeon).", "r²SCAN relaxation of the glass in our DFT code, 6 runs (99 atoms): 97 to 280 s each on 16 vCPUs (AMD EPYC, Intel Xeon).", "levels of the glass in our DFT code, once with HSE06 and twice with dielectric-dependent PBE0, 6 runs (99 atoms): 339 to 911 s each on 16 vCPUs (AMD EPYC, Intel Xeon).", "melt and quench of the insulator on the channel with PET-MAD, 10 runs (270 atoms): 706 to 2,338 s each on 16 vCPUs (AMD EPYC, Intel Xeon).", "r²SCAN relaxation of the stack in our DFT code, 10 runs (366 atoms): 215 to 580 s each on 16 vCPUs (AMD EPYC, Intel Xeon)."]}